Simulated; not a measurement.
{"formula": "YCo2In5", "space_group": "Immm", "property": "orbital make-up of the electronic states", "method": {"name": "r²SCAN, with Löwdin's projections of the states", "program": "our DFT code", "known_error": "In our tests on 61 crystals, our DFT code and VASP agreed within 0.05 eV on a centre and 1 point on a share nine times in ten, but another choice of orbitals often changes a share by 10 to 60% of itself, and typically moves a centre by 0.1 eV, or by 0.3 for an early metal's d and 0.7 for a metal's p."}, "notes": ["Our DFT code projects the states on free atoms' orbitals, made orthogonal by Löwdin's method, and our own script averages over energy, so counts and shares are approximate.", "A shell's centre is the mean energy of the middle 80% of its filled states, over all its element's atoms, and its marks are the means around their 10% and 90% points. Its count includes its share of the bonds, so a formally empty shell has one too.", "Energies are from the Fermi level, and states are counted down to −12 eV, or −17 for Y 4d, In 5s and In 5p. A shell may have gaps between its marks, so its centre is a mean and needn't be a level. Weight in a distant band can pull a mark far out, and the centre too.", "Densities of states are of both spins, and are converged to about 5%, except beside narrow peaks and in dips. Those at the Fermi level are averaged over about 0.1 eV, so beside a steep edge they take in its tail.", "The rest of the states lies in shells that aren't named, such as most elements' outer s, or in no orbital, as between the atoms. Most metals' empty p shells aren't projected on, so their neighbours' counts and shares take in part of that weight.", "The d shell of Y is wide enough to take in part of the neighbours' states, so its weight in the filled states and at the Fermi level can be too high.", "These states are calculated without spin–orbit coupling, which would split In 5p.", "The remaining notes are on the crystal's structure and ground state.", "r²SCAN puts the magnetic metals Cr, Fe and Co too low in energy beside many of their compounds, so one that has been made can seem unstable, most of all where that element is among its competing phases."], "caution": "The crystal's structure or ground state is in some doubt; see the notes after the results.", "structure": {"cell": {"a": 4.093, "b": 7.887, "c": 10.413}, "sites": [["Y", "2a", 0, 0, 0], ["Co", "4j", 0.5, 0, 0.2483], ["In", "2d", 0.5, 0, 0.5], ["In", "8l", 0, 0.1992, 0.3472]], "relaxed_in": "r²SCAN", "starting_structure": "a guess, made by putting other elements into a known structure and scaling its cell"}, "values": {"filled_shells": {"Y 4d": {"electrons_per_atom": 1.9, "centre_eV": -2.06, "lower_mark_eV": -5.6, "upper_mark_eV": -0.6}, "Co 3d": {"electrons_per_atom": 7.9, "centre_eV": -1.9, "lower_mark_eV": -3.2, "upper_mark_eV": -0.6}, "In 5s": {"electrons_per_atom": 1.1, "centre_eV": -5.95, "lower_mark_eV": -9.4, "upper_mark_eV": -2.1}, "In 5p": {"electrons_per_atom": 2.2, "centre_eV": -3.57, "lower_mark_eV": -8.0, "upper_mark_eV": -0.8}}, "states_at_the_fermi_level_per_eV_per_atom": 0.47, "mean_states_per_eV_per_atom_in_ranges_from_the_fermi_level": {"−1.5 to 0 eV": 0.81, "−0.3 to 0 eV": 0.54, "0 to 0.3 eV": 0.36, "0 to 1.5 eV": 0.51}, "shares_at_the_fermi_level_percent": {"Co 3d": 46, "In 5p": 34, "Y 4d": 9, "In 5s": 5, "the rest": 6}, "states_at_the_fermi_level_per_eV_per_atom_of_its_element": {"Y 4d": 0.33, "Co 3d": 0.87, "In 5s": 0.04, "In 5p": 0.26}}, "ground_state": {"method": "r²SCAN", "program": "our DFT code", "energy_above_hull_meV_per_atom": 197, "magnetic_order": "antiferromagnetic"}, "notes_on_the_results": {"notes": ["Within 1.5 eV of the Fermi level the density of states, per eV and atom and averaged over about 0.1 eV, is highest (1.47) at −1.40 eV. Within 1.5 eV of the Fermi level it is lowest (0.33) at +0.20 eV.", "The remaining notes are on the crystal's structure and ground state.", "Only some starts reach its moments, and DFT often gives such a metal moments that the real one lacks, so this one's may not be real."]}, "run_times": {"this_property": ["Our DFT code, r²SCAN single point with density of states (16 atoms, 180 k-points, 1,008-point k-mesh for the density of states, spin-polarised): 96 s on 16 vCPUs (AMD EPYC)."]}}